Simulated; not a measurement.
{"formula": "TaNbFe2Sb2", "space_group": "Pm", "property": "Mössbauer parameters", "of": {"nucleus": "121Sb"}, "method": {"name": "r²SCAN", "program": "dft", "known_error": "In our tests its isomer shifts missed 16 measured ones by 0.5 mm/s on average, and its quadrupole couplings missed 83 measured ones of various elements, three of them Sb's, by 10% in the median."}, "notes": ["The parameters are for atoms at rest. Velocities are for the γ ray of 37.13 keV. The coupling is eQVzz, for the ground level's tabulated quadrupole moment Q of −543 mb (Stone, IAEA, INDC(NDS)-0833, 2021). A site's number counts its element's sites in the structure's order.", "The isomer shift is against InSb, from the density at the nucleus by a straight line that is fitted to the measured shifts of 16 sites. In our tests that line put InSb itself at +0.47 mm/s, and not at zero. How well it ranks similar crystals hasn't been tested.", "Spin–orbit coupling is left out, which can move the gradients at and beside Ta and Sb. In our tests it moved some heavy elements' by next to nothing, and Bi's in Bi₂Se₃ by over half."], "caution": "The crystal's structure or ground state is in some doubt; see the notes after the results.", "structure": {"cell": {"a": 8.371, "b": 4.185, "c": 12.556, "beta": 109.47}, "sites": [["Ta", "1a", 0, 0, 0], ["Ta", "1a", 0.25, 0, 0.5], ["Ta", "1a", 0.5, 0, 0], ["Ta", "1b", 0.125, 0.5, 0.75], ["Nb", "1a", 0.75, 0, 0.5], ["Nb", "1b", 0.375, 0.5, 0.25], ["Nb", "1b", 0.6251, 0.5, 0.7501], ["Nb", "1b", 0.875, 0.5, 0.25], ["Fe", "1a", 0.1876, 0, 0.8751], ["Fe", "1a", 0.4371, 0, 0.3751], ["Fe", "1a", 0.6877, 0, 0.8753], ["Fe", "1a", 0.9381, 0, 0.3752], ["Fe", "1b", 0.0623, 0.5, 0.1246], ["Fe", "1b", 0.3121, 0.5, 0.625], ["Fe", "1b", 0.5622, 0.5, 0.1245], ["Fe", "1b", 0.8131, 0.5, 0.6252], ["Sb", "1a", 0.1249, 0, 0.2499], ["Sb", "1a", 0.3746, 0, 0.75], ["Sb", "1a", 0.6248, 0, 0.2497], ["Sb", "1a", 0.8757, 0, 0.7503], ["Sb", "1b", 0.0006, 0.5, 0.5003], ["Sb", "1b", 0.2499, 0.5, 0.9997], ["Sb", "1b", 0.4995, 0.5, 0.5001], ["Sb", "1b", 0.75, 0.5, 0]], "relaxed_in": "r²SCAN", "starting_structure": "a calculated one from the Open Quantum Materials Database"}, "values": {"sites": {"Sb1": {"isomer_shift_mm_per_s": 3.28, "quadrupole_coupling_mm_per_s": -0.75, "Vzz_1e21_V_per_m2": 1.7, "asymmetry": 0.07, "Vzz_axis": "at 54° to its shortest bond (to Fe)"}, "Sb2": {"isomer_shift_mm_per_s": 3.37, "quadrupole_coupling_mm_per_s": -0.44, "Vzz_1e21_V_per_m2": 0.99, "asymmetry": 0.08, "Vzz_axis": "at 57° to its shortest bond (to Fe)"}, "Sb3": {"isomer_shift_mm_per_s": 3.22, "quadrupole_coupling_mm_per_s": -0.39, "Vzz_1e21_V_per_m2": 0.89, "asymmetry": 0.75, "Vzz_axis": "at 55° to its shortest bond (to Fe)"}, "Sb4": {"isomer_shift_mm_per_s": 3.33, "quadrupole_coupling_mm_per_s": 0.26, "Vzz_1e21_V_per_m2": -0.59, "asymmetry": 0.11, "Vzz_axis": "towards a neighbouring Fe"}, "Sb5": {"isomer_shift_mm_per_s": 3.34, "quadrupole_coupling_mm_per_s": 0.27, "Vzz_1e21_V_per_m2": -0.61, "asymmetry": 0.13, "Vzz_axis": "towards a neighbouring Fe"}, "Sb6": {"isomer_shift_mm_per_s": 3.43, "quadrupole_coupling_mm_per_s": 0.38, "Vzz_1e21_V_per_m2": -0.87, "asymmetry": 0.64, "Vzz_axis": "at 53° to its shortest bond (to Fe)"}, "Sb7": {"isomer_shift_mm_per_s": 3.28, "quadrupole_coupling_mm_per_s": 0.44, "Vzz_1e21_V_per_m2": -1.0, "asymmetry": 0.24, "Vzz_axis": "along c"}, "Sb8": {"isomer_shift_mm_per_s": 3.39, "quadrupole_coupling_mm_per_s": 0.74, "Vzz_1e21_V_per_m2": -1.69, "asymmetry": 0.04, "Vzz_axis": "at 54° to its shortest bond (to Fe)"}}, "mean_isomer_shift_mm_per_s": 3.33}, "ground_state": {"method": "r²SCAN", "program": "dft", "energy_above_hull_meV_per_atom": 0, "magnetic_order": "none"}, "notes_on_the_results": {"notes": ["By Löwdin's projections, Sb1's valence shell holds 1.44 s and 3.63 p electrons, of which the p orbital along the axis of Vzz holds 1.21 electrons, and the two across it 1.21 each on average; Sb7's valence shell holds 1.44 s and 3.63 p electrons, of which the p orbital along the axis of Vzz holds 1.21 electrons, and the two across it 1.21 each on average; Sb8's valence shell holds 1.44 s and 3.63 p electrons, of which the p orbital along the axis of Vzz holds 1.21 electrons, and the two across it 1.21 each on average. These counts move charge from anions to cations, so they compare only between sites with like neighbours, and to about 0.03 electron. In our tests an imbalance of under 0.2 electron followed the gradient poorly. In a few test crystals an s electron was worth about −19 mm/s of shift, and a p electron +1.", "The remaining notes are on the crystal's structure and ground state.", "Without spin–orbit coupling, a narrow gap in r²SCAN of a compound of Sb, Te, Hg or Tl can be too wide as well as too narrow."]}, "run_times": {"this_property": ["r²SCAN single point with electric field gradients (24 atoms, 120 k-points): 64 s on 16 vCPUs (AMD EPYC).", "r²SCAN single point (24 atoms, 120 k-points): 71 s on 16 vCPUs (AMD EPYC).", "Together these used 36 vCPU-minutes."]}}